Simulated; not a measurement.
{"formula": "YMgCo", "space_group": "Cmcm", "property": "orbital make-up of the electronic states", "method": {"name": "r²SCAN, with Löwdin's projections of the states", "program": "our DFT code", "known_error": "In our tests on 61 crystals, our DFT code and VASP agreed within 0.05 eV on a centre and 1 point on a share nine times in ten, but another choice of orbitals often changes a share by 10 to 60% of itself, and typically moves a centre by 0.1 eV, or by 0.3 for an early metal's d and 0.7 for a metal's p."}, "notes": ["Our DFT code projects the states on free atoms' orbitals, made orthogonal by Löwdin's method, and our own script averages over energy, so counts and shares are approximate.", "A shell's centre is the mean energy of the middle 80% of its filled states, over all its element's atoms, and its marks are the means around their 10% and 90% points. Its count includes its share of the bonds, so a formally empty shell has one too.", "Energies are from the Fermi level, and states are counted down to −12 eV, or −17 for Y 4d. A shell may have gaps between its marks, so its centre is a mean and needn't be a level. Weight in a distant band can pull a mark far out, and the centre too.", "Densities of states are of both spins, and are converged to about 5%, except beside narrow peaks and in dips. Those at the Fermi level are averaged over about 0.1 eV, so beside a steep edge they take in its tail.", "The d shell of Y is wide enough to take in part of the neighbours' states, so its weight in the filled states and at the Fermi level can be too high.", "The remaining notes are on the crystal's structure and ground state.", "r²SCAN puts the magnetic metals Cr, Fe and Co too low in energy beside many of their compounds, so one that has been made can seem unstable, most of all where that element is among its competing phases.", "r²SCAN can give a metal moments that are too large, or that the real one lacks, and can choose the wrong order."], "caution": "Some of these results are doubtful; see the notes after them.", "structure": {"cell": {"a": 3.947, "b": 17.55, "c": 3.808}, "sites": [["Y", "4c", 0, 0.0888, 0.25], ["Mg", "4c", 0, 0.2969, 0.25], ["Co", "4c", 0, 0.4671, 0.25]], "relaxed_in": "r²SCAN", "starting_structure": "a calculated one from the Alexandria database"}, "values": {"filled_shells": {"Y 4d": {"electrons_per_atom": 2.3, "centre_eV": -1.84, "lower_mark_eV": -3.7, "upper_mark_eV": -0.4}, "Co 3d": {"electrons_per_atom": 7.9, "centre_eV": -2.2, "lower_mark_eV": -3.7, "upper_mark_eV": -0.8}}, "states_at_the_fermi_level_per_eV_per_atom": 0.43, "mean_states_per_eV_per_atom_in_ranges_from_the_fermi_level": {"−1.5 to 0 eV": 0.85, "−0.3 to 0 eV": 0.45, "0 to 0.3 eV": 0.45, "0 to 1.5 eV": 0.84}, "shares_at_the_fermi_level_percent": {"Y 4d": 40, "Co 3d": 20, "the rest": 40}, "states_at_the_fermi_level_per_eV_per_atom_of_its_element": {"Y 4d": 0.52, "Co 3d": 0.26}}, "ground_state": {"method": "r²SCAN", "program": "our DFT code", "energy_above_hull_meV_per_atom": 14, "magnetic_order": "antiferromagnetic"}, "notes_on_the_results": {"notes": ["Within 1.5 eV of the Fermi level the density of states, per eV and atom and averaged over about 0.1 eV, is highest (1.28) at −0.65 eV. Within 1.5 eV of the Fermi level it is lowest (0.43) at −0.15 eV.", "The rest of the states lies in shells that aren't named, such as most elements' outer s, or in no orbital, as between the atoms. At the Fermi level it is so large that the named shells are a poor description. Most metals' empty p shells aren't projected on, so their neighbours' counts and shares take in part of that weight."]}, "run_times": {"this_property": ["Our DFT code, r²SCAN single point with density of states (12 atoms, 180 k-points, 1,224-point k-mesh for the density of states, spin-polarised): 56 s on 16 vCPUs (AMD EPYC)."]}}